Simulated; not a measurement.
{"material": "amorphous B₅₅C₃₃N₁₂ at 3.109 g/cm³", "nominal_atomic_percent": {"B": 55.0, "C": 33.0, "N": 12.0}, "how_its_cells_were_made": "Learned potentials (NEPs) cooled 6 melts of about 100 atoms (starting temperature 3900 to 4600 K) at 9.7 to 150 K/ps, at the stated density. Of several coolings of each, the amorphous one of lowest energy was annealed by the learned potential PET-MAD. The amorphous ones were 6 from NEP89. VASP, in r²SCAN+rVV10 without spin, then relaxed each glass's atoms at 0 K. Springs hindered gas molecules from forming while it was hot. The density is an input. So fast a quench leaves far more dangling bonds than a real film has, and the composition may really crystallise or unmix.", "cell": "Number 5 of 6. One cell's values scatter about the glass's.", "atoms_in_the_cell": {"B": 54, "C": 32, "N": 12}, "structure": {"method": "A learned potential's quench, last relaxed in r²SCAN+rVV10 by our DFT code.", "cubic_cell_side_angstrom": 8.466, "positions_angstrom": {"B": [[1.81, 0.71, 5.94], [2.53, 1.79, 4.91], [8.2, 6.47, 1.8], [0.35, 5.32, 8.22], [7.2, 7.92, 2.04], [8.18, 0.14, 4.39], [3.75, 1.03, 1.69], [1.89, 7.76, 1.27], [0.78, 3.9, 5.78], [0.34, 5.32, 2.88], [8.35, 2.84, 8.03], [4.7, 2.57, 5.35], [5.67, 0.08, 3.89], [6.21, 6.51, 5.89], [2.07, 2.49, 7.13], [2.6, 4.29, 5.63], [5.29, 4.57, 3.25], [1.03, 2.8, 3.11], [4.18, 3.79, 2.09], [1.4, 8.03, 7.22], [1.59, 5.88, 3.88], [5.15, 1.51, 2.96], [3.33, 7.02, 6.01], [1.0, 7.35, 2.74], [5.81, 1.49, 0.35], [3.48, 7.75, 3.56], [6.44, 5.76, 0.42], [3.98, 2.84, 8.36], [6.89, 4.51, 6.92], [6.18, 3.03, 4.45], [5.67, 8.05, 6.36], [8.38, 2.07, 1.9], [1.27, 1.22, 2.63], [6.49, 1.67, 1.91], [6.8, 6.7, 4.21], [7.05, 3.21, 1.98], [1.99, 4.22, 3.03], [8.08, 0.31, 0.18], [0.47, 1.83, 5.64], [7.45, 6.95, 6.9], [0.1, 3.92, 1.95], [4.09, 5.36, 4.16], [5.18, 4.25, 5.0], [2.04, 4.3, 0.48], [3.7, 7.25, 8.22], [3.26, 5.96, 1.83], [1.78, 1.58, 0.32], [2.32, 0.12, 4.46], [5.97, 2.14, 6.86], [5.41, 7.56, 1.53], [7.22, 4.35, 3.17], [1.48, 5.38, 6.31], [4.5, 5.21, 7.21], [2.59, 2.27, 3.38]], "C": [[5.6, 5.09, 6.19], [1.89, 7.59, 5.69], [6.65, 6.38, 1.82], [5.42, 7.35, 4.87], [6.4, 5.69, 3.1], [5.66, 1.57, 4.63], [3.79, 0.87, 7.43], [4.87, 3.84, 0.71], [7.85, 4.69, 5.68], [4.28, 2.28, 6.86], [6.58, 0.35, 0.93], [7.54, 3.74, 4.59], [6.44, 1.01, 5.94], [4.63, 8.4, 2.65], [5.02, 5.31, 0.19], [7.91, 0.62, 5.85], [7.87, 6.2, 5.41], [0.32, 7.65, 1.21], [4.26, 7.97, 6.99], [2.47, 6.9, 2.69], [0.98, 6.45, 5.28], [6.82, 3.04, 7.81], [3.04, 5.47, 6.73], [1.94, 5.65, 7.93], [3.2, 2.83, 5.85], [6.18, 3.13, 0.73], [8.27, 8.23, 7.16], [2.15, 7.14, 8.29], [0.38, 2.9, 4.52], [2.29, 0.96, 7.4], [4.32, 1.36, 0.29], [4.36, 6.47, 0.9]], "N": [[2.71, 4.84, 4.21], [4.13, 6.77, 4.64], [0.46, 4.12, 0.52], [2.49, 3.02, 8.44], [0.27, 1.69, 0.46], [7.11, 8.17, 3.52], [0.99, 0.11, 3.64], [2.79, 4.56, 1.81], [0.69, 2.81, 6.8], [7.47, 5.72, 7.86], [3.89, 2.34, 2.64], [2.25, 0.76, 1.51]]}}, "density": {"method": "It's an input.", "g_per_cm3": 3.11}, "pressure": {"method": "The static pressure at that density, in r²SCAN+rVV10 by our DFT code.", "known_error": "It was within 1.5 GPa of VASP's in 19 films. It depends on the quench, and isn't a prediction of a deposited film's stress.", "caution": "Some of these results are doubtful; see the notes after them.", "gpa": 26.4, "notes_on_the_results": {"caution": ["At this density the quenched network is strongly compressed, so the values below aren't those of a film that is free of stress."]}}, "thermal_conductivity": {"method": "Calculated by the harmonic theory of Allen and Feldman, in r²SCAN+rVV10 without spin, by our plane-wave PAW DFT code. That relaxed the cell's atoms again at its volume, to 0.003 eV/Å, and found its force constants by perturbation theory, at 500 eV and the k-point (¼, ¼, ¼). They were interpolated to 4×4×4 wavevectors. The long-ranged forces of the Born charges are left out in this cell, where the filled and empty levels at that k-point, which may be a defect's, lie within 0.5 eV, and the levels there are smeared by 0.05 eV. A mode's diffusivity sums its couplings to the others by the heat flux, and we gave that sum's delta function a Gaussian's standard deviation of 2.7 meV, which is four spacings of the lower half of the modes. The modes have Bose–Einstein statistics, and the structure is frozen at every temperature. Anharmonicity, the long free paths of sound waves, any electrons' heat and a film's interfaces are left out.", "known_error": "It failed its check, and can read far too low. For 17 films of silicon nitride, silicon and carbon at room temperature, it gave a median 0.7 of the measured value, and 0.4 to 1.0 for eight in ten. It told them apart no better than one constant does. Hydrogenated silicon came out at a third of the measured value, and a bulk diamond-like carbon at under a tenth. Three carbon films read 0.8 to 1.5 at room temperature, and 0.4 to 0.9 at 100 K.", "cautions": ["Some of these results are doubtful; see the notes after them."], "at_300_k_w_per_m_k": 2.23, "along_x_y_and_z_at_300_k_w_per_m_k": [2.3, 2.16, 2.24], "by_temperature_w_per_m_k": {"100 K": 0.502, "150 K": 0.981, "200 K": 1.46, "250 K": 1.88, "300 K": 2.23, "400 K": 2.74, "500 K": 3.06, "600 K": 3.27}, "notes_on_the_results": {"cautions": ["In this cell, halving or doubling the Gaussian changes the value at 300 K by 15%.", "In this cell, halving or doubling the Gaussian changes the value at 100 K by 44%."]}}, "run_times": ["r²SCAN+rVV10 relaxation, perturbation theory and Allen–Feldman sums in our DFT code (98 atoms): 220 s on 16 vCPUs (AMD EPYC)."]}